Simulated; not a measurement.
{"formula": "Hg·NH3", "space_group": "Aem2", "property": "Bader charges", "method": {"name": "r²SCAN+rVV10, with Bader's analysis of the density", "program": "our DFT code", "known_error": "In our tests on over 100 crystals, our DFT code's and VASP's mean charges of an element differed by 0.01 e in the median, and by about 0.3 e at most, in perchlorates, where our DFT code's match a calculation with all the electrons."}, "notes": ["A Bader charge is not an oxidation state: in a salt it's usually smaller, and in an alloy it also counts how the atoms share the space.", "Our own script averages the atoms' charges, and gives any maximum of the density on a bond between two like atoms of a non-metal or metalloid to those atoms.", "Electrons between the atoms, as in an electride, count as an atom's unless the density has a maximum there.", "The values leave out spin–orbit coupling."], "caution": "The crystal's structure or ground state is in some doubt; see the notes after the results.", "structure": {"cell": {"a": 11.291, "b": 4.837, "c": 4.177}, "sites": [["Hg", "4c", 0.1153, 0.25, 0], ["N", "4c", 0.3813, 0.25, 0.4246], ["H", "4c", 0.4703, 0.25, 0.4646], ["H", "8d", 0.3502, 0.0813, 0.5444]], "relaxed_in": "r²SCAN+rVV10", "starting_structure": "a calculated one from the Alexandria database"}, "values": {"mean_charges_e": {"Hg": 0.01, "N": -1.18, "H": 0.39}, "mean_basin_volumes_Å3": {"Hg": 29.8, "N": 16.8, "H": 3.5}}, "ground_state": {"method": "r²SCAN+rVV10", "program": "our DFT code", "energy_above_hull_meV_per_atom": 45, "magnetic_order": "none"}, "notes_on_the_results": {"notes": ["The remaining notes are on the crystal's structure and ground state.", "The crystal's relaxation moved far from the starting structure."]}, "run_times": {"this_property": ["Our DFT code, r²SCAN+rVV10 single point with Bader charges (10 atoms, 800 k-points): 10 s on 16 vCPUs (Intel Xeon)."]}}